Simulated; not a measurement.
{"formula": "SiC", "space_group": "P6_3mc", "property": "point defect", "of": {"defect": "Fe on Si's site", "site": ["Si", "2b", "1/3", "2/3", 0.2501]}, "method": {"name": "HSE06 supercell at one k-point, with the atoms relaxed from where r²SCAN left them after a search in PBEsol, and corrected for its size, with r²SCAN's changes of energy in a larger supercell of 184 atoms", "program": "VASP 6.6.1, with our DFT code for the band gap and the permittivities, and pydefect 0.10.1 for the correction", "known_error": "Twelve levels of V to Ni in five semiconductors, none an oxide or halide, lay 0.2 eV too near the valence band on average and up to 0.75; those tests had no larger supercell and no relaxation in the hybrid. This method failed a later check on 3d metals on a host atom's site, though it would have passed without the cases in Ge. It missed 10 of 29 measured levels, and we allowed at most a fifth. With each missed one put at a band edge, it was off by 22% of the gap on average, and a guess of mid-gap by 22%. That leaves out 16 more, which it hadn't settled or hadn't been run for. Of the 14 in hosts other than Ge it missed 1, and was off by 9%, against that guess's 22%."}, "notes": ["Only the nearest neighbours are listed, so longer bonds may be left out. An element's sites are numbered in the order in which the structure lists them.", "The remaining notes are on the crystal's structure and ground state.", "A crystal with this formula and space group has been made, but this one began from another, predicted structure, and needn't have the same arrangement of atoms.", "The gap in r²SCAN is typically 20 to 30% too narrow, by our tests."], "caution": "Some of these results are doubtful; see the notes after them.", "values": {"host_band_gap_eV": 3.14, "stable_charges": null, "transition_levels": [{"charges": "+2/+1", "above_valence_band_eV": 0.08, "below_conduction_band_eV": 3.06}, {"charges": "+1/-1", "above_valence_band_eV": null, "below_conduction_band_eV": null}, {"charges": "-1/-2", "above_valence_band_eV": 2.86, "below_conduction_band_eV": 0.28}]}, "structure": {"cell": {"a": 3.078, "c": 10.076}, "sites": [["Si", "2a", 0, 0, 0], ["Si", "2b", "1/3", "2/3", 0.2501], ["C", "2a", 0, 0, 0.1874], ["C", "2b", "1/3", "2/3", 0.4381]], "relaxed_in": "r²SCAN", "starting_structure": "a calculated one from the Alexandria database"}, "ground_state": {"method": "r²SCAN", "program": "our DFT code", "energy_above_hull_meV_per_atom": 0, "magnetic_order": "none"}, "notes_on_the_results": {"notes": ["Charges from +2 to −4 were calculated, in a supercell of 96 atoms whose images lie 10.1 Å apart. There, at one mean-value k-point, away from Γ, VASP relaxed 74 defect structures with PBEsol, and then, with r²SCAN, the best at each charge that the defect held. A relaxation stops, often at its first step in the second functional, once it is predicted to gain under 4 meV more in the first or 8 meV in the second, and that gain is counted. One that runs out of steps may have up to 50 meV left. The size correction (after Kumagai and Oba) uses a static permittivity of 9.8 to 10.4 by axis. Each of two sites of Si had its own search through the charges. The numbers here are for the site Si2, on which the defect costs least in r²SCAN, to within 0.05 eV, at a charge of 0.", "VASP then relaxed the perfect cell and seven of the defect's structures in HSE06, on the same lattice. The perfect cell's atoms hardly moved. The valence-band top is the perfect cell's highest level, moved by r²SCAN's step from its k-point to the true top, and the gap of 3.1 eV is HSE06's by our DFT code.", "At a charge of 0 it was run only without spin, between two states that have spin. So a lower state there may have been missed, and the level that skips it isn't settled.", "With r²SCAN, VASP also relaxed the states that are stable or nearly so in a larger supercell, of 184 atoms whose images lie 13.0 Å apart, and corrected them likewise. That changed their energies by −0.05 eV at +2, −0.03 eV at +1, −0.03 eV at 0, −0.02 eV at −1 and −0.04 eV at −2. HSE06 wasn't run in that cell, and its energies at those charges are given the same changes.", "As the Fermi level rises through the gap, the defect's charge seems to go from +2 to +1, then −1, then −2. (+2/+1) lies 0.08 eV above the valence-band top and 3.06 eV below the conduction-band bottom. (+1/−1) isn't settled, and came out 0.65 eV above the valence-band top and 2.49 eV below the conduction-band bottom. It takes more than one electron at once, but there the charge 0 lies 0.03 eV higher, so near that a negative U isn't shown. (−1/−2) lies 2.86 eV above the valence-band top and 0.28 eV below the conduction-band bottom.", "Counting from the valence-band top, the study from r²SCAN's energies, in the same gap, has (+2/+1) at 0.35 eV; (+1/0) at 0.92 eV; (0/−1) at 1.43 eV; (−1/−2) at 3.13 eV.", "At a charge of −2, with four unpaired electrons and 96% of the atoms' spin on one Fe, it has 4 C at 2.04 Å, where Si had 4 C at 1.89 Å. At a charge of −1, with five unpaired electrons and 89% of the atoms' spin on one Fe, it has 4 C at 2.00 Å, where Si had 4 C at 1.89 Å. At a charge of +1, with one unpaired electron and 72% of the atoms' spin on one Fe, it has 4 C at 1.90 Å, where Si had 4 C at 1.89 Å. At a charge of +2, with two unpaired electrons and 77% of the atoms' spin on one Fe, it has 4 C at 1.92 Å, where Si had 4 C at 1.89 Å.", "In HSE06 some of the charge is in a band at a charge of −3 and −4, so those are left out.", "The defect's own relaxation in HSE06 gained 0.03 eV at +2, 0.02 eV at +1, 0.00 eV at 0, 0.00 eV at −1 and 0.02 eV at −2.", "The following capture's numbers are only for information, and aren't settled, since one of its two states isn't counted as stable. At a charge of +1 the defect can capture an electron from the conduction-band bottom, which frees 2.46 eV. The atoms then move, by 0.5 amu^½ Å in mass-weighted distance, and give 0.21 eV to phonons, so the emission peaks at 2.25 eV. Of that relaxation, 0.10 eV is the correction for the cell's size, mostly for the ions' polarisation beyond it. The motion and its forces are only those within the cell. By the forces that set off that motion, the phonons' mean energy is 83 meV, and so the Huang–Rhys factor is 2.5. That makes the band 0.31 eV wide at half its height in the cold, and 0.32 eV at 300 K. The two states' parabolas cross 6.1 eV up, which is the classical barrier to capture without light. Any error in HSE06's gap passes into these energies. This capture is at the level (+1/0), 0.69 eV above the valence-band top and 2.46 eV below the conduction-band bottom. That isn't among the levels above, since the state at a charge of 0 misses being stable by 0.03 eV where it comes nearest. In that state, it has 4 C at 1.90 Å, where Si had 4 C at 1.89 Å.", "Where Fe has a partly filled d or f shell, its levels are less sure, since its starting structures and spins come from semilocal functionals, and a hybrid too can misplace such a shell. That near the valence-band top, and at so high a charge, (+2/+1) may not lie in the gap at all, given the error of the correction for the cell's size. That near the conduction-band bottom, and at so high a charge, (−1/−2) may not lie in the gap at all, given the error of the correction for the cell's size.", "The levels on the other site are only for information, and are from r²SCAN's energies in the first supercell, counted from HSE06's valence-band top. On Si1 it costs 0.04 eV more in mid-gap, and has (+2/+1) at 0.31 eV; (+1/0) at 0.92 eV; (0/−1) at 1.44 eV.", "In r²SCAN another spin lay about as low at a charge of +1. The hybrid may not have been run with that spin, so such a charge may be more stable than it seems here.", "HSE06 often makes so wide a gap too narrow, by a few tenths of an eV or, in the widest, by over 2 eV, so levels may lie further from one edge or both than is given, and one just inside the true gap may be missed.", "This defect has no settled list of stable charges in HSE06, so the functionals aren't compared on those, or on whether it has donor or acceptor levels. Of the levels that can be compared, (−1/−2) differs most: r²SCAN and HSE06 put it 100% and 91% of the way up their gaps, and differ by 9% of the gap. Levels that aren't settled in HSE06 are left out of this comparison, and the functionals may differ more on those. These results aren't independent: the hybrid starts from r²SCAN's structures and spins and tries no other charge, and r²SCAN takes HSE06's band edges. The defect wasn't calculated in DD-RSH-CAM.", "Across a series of dopants on Si's site in this crystal, r²SCAN, HSE06 and DD-RSH-CAM agree on the trend of the levels that all three give as values. Among 8 dopants, 39 pairs of those levels have the same charges and lie at least 5% of the gap apart in some functional, and all three put 39 of these pairs in the same order. That leaves out any level that one of them doesn't settle, on which they may agree less. On whether a dopant can turn positive, negative, both or neither anywhere in the gap, they agree for 6 of the 8 whose stable charges all three give."]}, "run_times": {"this_property": ["Our DFT code, r²SCAN single point (8 atoms, 192 k-points): 10 s on 4 vCPUs (Intel Xeon).", "Our DFT code, HSE06 single point with band energies (8 atoms, 192 k-points, bands at 2 k-points): 10 s on 16 vCPUs (Intel Xeon).", "Our DFT code, r²SCAN single point with band energies (8 atoms, 300 k-points, bands at 4 k-points): 7 s on 4 vCPUs (Intel Xeon).", "Our DFT code, r²SCAN DFPT Γ-point phonons, permittivity and Born charges with their ground state (8 atoms, 192 k-points, further k-points of its own for the field's response): 13 s on 16 vCPUs (Intel Xeon).", "pydefect, finite-size charge corrections, 87 runs: 2 to 3 s each on 4 vCPUs, summing to 3.3 min.", "Its runs, timed or not, include those on the perfect crystal, and the semilocal search for the defect's structures."]}}